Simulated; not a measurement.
{"formula": "Sr2Ag4SbAs3", "space_group": "P-4m2", "property": "orbital make-up of the electronic states", "method": {"name": "r²SCAN, with Löwdin's projections of the states", "program": "our DFT code", "known_error": "In our tests on 61 crystals, our DFT code and VASP agreed within 0.05 eV on a centre and 1 point on a share nine times in ten, but another choice of orbitals often changes a share by 10 to 60% of itself, and typically moves a centre by 0.1 eV, or by 0.3 for an early metal's d and 0.7 for a metal's p."}, "notes": ["Our DFT code projects the states on free atoms' orbitals, made orthogonal by Löwdin's method, and our own script averages over energy, so counts and shares are approximate.", "A shell's centre is the mean energy of the middle 80% of its filled states, over all its element's atoms, and its marks are the means around their 10% and 90% points. Its count includes its share of the bonds, so a formally empty shell has one too.", "Energies are from the Fermi level, and states are counted down to −12 eV, or −17 for Sb 5s, Sb 5p, As 4s and As 4p. A shell may have gaps between its marks, so its centre is a mean and needn't be a level. Weight in a distant band can pull a mark far out, and the centre too.", "Densities of states are of both spins, and are converged to about 5%, except beside narrow peaks and in dips. Those at the Fermi level are averaged over about 0.1 eV, so beside a steep edge they take in its tail.", "The rest of the states lies in shells that aren't named, such as most elements' outer s, or in no orbital, as between the atoms. Most metals' empty p shells aren't projected on, so their neighbours' counts and shares take in part of that weight.", "The empty d shell of Sr is projected on for the shares, and not for the counts.", "The d shell of Sr is wide enough to take in part of the neighbours' states, so its weight at the Fermi level can be too high.", "These states are calculated without spin–orbit coupling, which would split Sb 5p."], "structure": {"cell": {"a": 4.468, "c": 11.617}, "sites": [["Sr", "2g", 0, 0.5, 0.2305], ["Ag", "1a", 0, 0, 0], ["Ag", "1b", 0.5, 0.5, 0], ["Ag", "2g", 0, 0.5, 0.6453], ["Sb", "1c", 0.5, 0.5, 0.5], ["As", "1d", 0, 0, 0.5], ["As", "2g", 0, 0.5, 0.8641]], "relaxed_in": "r²SCAN", "starting_structure": "a calculated one from the Alexandria database"}, "values": {"filled_shells": {"Ag 4d": {"electrons_per_atom": 9.8, "centre_eV": -4.95, "lower_mark_eV": -5.8, "upper_mark_eV": -3.5}, "Sb 5s": {"electrons_per_atom": 1.8, "centre_eV": -9.33, "lower_mark_eV": -11.7, "upper_mark_eV": -2.9}, "Sb 5p": {"electrons_per_atom": 3.6, "centre_eV": -3.28, "lower_mark_eV": -6.8, "upper_mark_eV": -0.7}, "As 4s": {"electrons_per_atom": 1.8, "centre_eV": -10.87, "lower_mark_eV": -11.9, "upper_mark_eV": -5.5}, "As 4p": {"electrons_per_atom": 4.3, "centre_eV": -2.82, "lower_mark_eV": -5.7, "upper_mark_eV": -0.7}}, "states_at_the_fermi_level_per_eV_per_atom": 0.25, "mean_states_per_eV_per_atom_in_ranges_from_the_fermi_level": {"−1.5 to 0 eV": 0.44, "−0.3 to 0 eV": 0.3, "0 to 0.3 eV": 0.21, "0 to 1.5 eV": 0.14}, "shares_at_the_fermi_level_percent": {"As 4p": 51, "Sb 5p": 17, "Ag 4d": 13, "Sr 4d": 10, "As 4s": 3, "Sb 5s": 2, "the rest": 5}, "states_at_the_fermi_level_per_eV_per_atom_of_its_element": {"Sr 4d": 0.12, "Ag 4d": 0.077, "Sb 5s": 0.047, "Sb 5p": 0.42, "As 4s": 0.023, "As 4p": 0.42}}, "ground_state": {"method": "r²SCAN", "program": "our DFT code", "energy_above_hull_meV_per_atom": 62, "magnetic_order": "none"}, "notes_on_the_results": {"notes": ["Within 1.5 eV of the Fermi level the density of states, per eV and atom and averaged over about 0.1 eV, is highest (0.67) at the lower end of that range. Within 1.5 eV of the Fermi level it is lowest (0.10) at +1.25 eV."]}, "run_times": {"this_property": ["Our DFT code, r²SCAN single point with density of states, 2 runs (10 atoms, 192 k-points, 1,350-point k-mesh for the density of states): 37 to 41 s each on 16 vCPUs (AMD EPYC).", "Of these, the runs added for the analysis of the shells (methods run: r²SCAN) used 9.9 vCPU-minutes.", "Of these, the runs added for the analysis of the Fermi level (methods run: r²SCAN) used 11 vCPU-minutes.", "A calculation may also rest on runs that weren't added for it."]}}